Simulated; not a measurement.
{"capacitor": "A film of polar (Pca2₁) HfO₂ (111), 8 cation planes thick, at the polar bulk's lattice, between Ru(0001) electrodes", "model": "It's a periodic stack at 0 K, which starts as one domain with abrupt, coherent interfaces, though the search may move their outermost anions. One slab of the electrode joins the film's top to the next image's bottom, which shorts the capacitor. The cell's area is 44.9 Å², each plane has 4 of the film's cations, and the electrodes are strained onto it. Unless a change is named, the film starts stoichiometric, with each face ending in a whole plane of O, one for each outermost cation. Its polar axis is at about 55° to its normal. Polarisation is counted from the cubic fluorite's, with every O kept between its two planes of cations.", "method": "Plane-wave PAW DFT in VASP 6.6.1 at 520 eV, with 4 irreducible k-points, Gaussian smearing of 0.15 eV and no spin. For each face the learned potential PET-MAD proposed structures, from a basin-hopping search of the registry and the outermost atoms' places, at one orientation of the electrode. Where it found several low ones, they were ranked by three DFT steps each, in a film of 4 cation planes whose middle was held as in the bulk. The whole stack's atoms and its third cell vector were then relaxed in r²SCAN+rVV10, with PET-MAD proposing the steps. Every other method is a single point on that structure. A barrier is the distance from the Fermi level to the film's band edge, extrapolated to its outermost cations along the straight line of the electrostatic potential at its middle's atoms, whose slope is the field. In a polar (001) fluorite that line is fitted with a tail from each face, which falls to 31% a plane, so its field is the one that the middle would have without the faces' distortions. r²SCAN+rVV10's edges are those of a crystal that repeats the film's middle, on a Γ-centred mesh and without spin–orbit coupling. Each other method's edges are those, moved by its difference from r²SCAN+rVV10 in the bulk. r²SCAN+rVV10, PBEsol, LDA and RPBE, whose gaps are too small, are each self-consistent in the whole stack, as is TASK, whose gap is wider. The values with HSE06's edges keep r²SCAN+rVV10's potential and Fermi level in the stack. The polarisation is the Berry phase of the crystal that repeats the middle, and the displacement field adds the electrons' response to the film's field, by PBEsol's optical permittivity. A layer's offset is null where it lacks a fifth or more of the bulk's anions. A contact is a pair within 1.2 times the sum of its covalent radii, and isn't a bond where anions lie between two metals.", "known_errors": "These ideal interfaces miss our marks against measured ones, which are rough, oxidised and full of defects. Our 52 barriers with HSE06's edges are a mean of 0.6 eV (28%) off, counting three that we couldn't calculate as wholly wrong, and their changes between electrodes 0.47 eV (94%), with 71% of signs right. In GaN the Fermi level always came out too near the valence band, by up to 1.2 eV. In our own tests, HSE06 in the whole stack differed from its edges alone by a mean of 0.15 eV, and by up to 0.7 (25%). An electrode twice as thick moved two stacks' barriers by up to 0.07 eV (3%), and Quantum ESPRESSO matched VASP's PBEsol barriers to a mean of 0.01 eV (under 1%). The barriers' changes on switching also miss our mark. Eight are a mean of 0.7 eV (130%) from measured ones, which is worse than guessing no change. SrRuO₃'s screening length on BaTiO₃ is 2.1 and 3.4 times two measured ones. An electrode twice as thick moved two stacks' changes by 0.05 eV (14 and 10%). Faces of nearly the same energy can have very different barriers, and the search can miss a lower one. Between HfO₂, Hf₀.₅Zr₀.₅O₂ and ZrO₂ on one electrode, beyond the usual shift between those films, 30% of the barriers differed by over 0.25 eV (14% of their mean), and the worst by 2.5 eV, which can reverse the change on switching. So such a difference may come from the face that was found, and not from the film or electrode.", "numerical_checks": "The relaxation took 6 DFT points, and left a largest force of 0.023 eV/Å. A single point with spin, repeated with a tighter tolerance as it hadn't settled, ended with no moment over 0.05 µB. A finer k-mesh moves PBEsol's barriers by up to 0.004 eV (0.1% of its gap), and the voltage across the film from 0.220 to 0.218 V (by 1%).", "the_film's_bulk": {"lattice": "stress-free", "atoms_in_its_cell": 12, "that_cell's_r²SCAN+rVV10_edges_A": [5.221, 5.012, 5.035], "angles_deg": [90.0, 90.0, 90.0], "gaps_eV": {"r²SCAN+rVV10": 4.95, "PBEsol": 4.36, "LDA": 4.28, "RPBE": 4.54, "TASK": 5.82, "HSE06": 6.12}, "the_polar_phase's_r²SCAN+rVV10_polarisation_across_the_film_uC_per_cm2": 32.0, "its_PBEsol_optical_permittivity": 5.09}, "the_electrodes": {"crystal": "hcp Ru", "face": "Ru(0001)", "r²SCAN+rVV10_bulk_a_b_c_A": [2.699, 2.699, 4.255], "principal_strains_to_fit_the_film_percent": [2.1, -0.5], "atomic_planes": 6, "atoms_in_its_first_plane": {"Ru": 7}}, "on_switching": {"about": "The downward state is the upward one inverted. Each polarity has its own lowest interfaces, so these include any change in their bonding or registry, which a real electrode may not follow. The effective screening length is ε₀ times the barrier's change over the displacement field's, and is negative where that bonding outweighs the imperfect screening.", "either_electrode": {"electron_barrier_with_the_polarisation_pointing_away_less_towards_it_eV": {"r²SCAN+rVV10": -0.24, "PBEsol": -0.22, "LDA": -0.21, "RPBE": -0.22, "TASK": -0.27, "the_methods_agree_in_sign": "yes", "PBEsol_on_a_finer_k-mesh": -0.22}, "r²SCAN+rVV10_effective_screening_length_A": -0.031}}, "polarised_upwards": {"outcome": "It stays polar, with 106% of the bulk's polarisation across its middle.", "between_the_outermost_cation_planes_A": 20.55, "barriers_at_the_bottom_and_top_eV": {"HSE06's edges on r²SCAN+rVV10's line-up": {"for_electrons": [2.53, 2.76], "for_holes": [3.59, 3.35]}, "r²SCAN+rVV10": {"for_electrons": [2.1, 2.34], "for_holes": [2.85, 2.61]}, "PBEsol": {"for_electrons": [1.82, 2.04], "for_holes": [2.55, 2.33]}, "LDA": {"for_electrons": [1.74, 1.95], "for_holes": [2.54, 2.33]}, "RPBE": {"for_electrons": [1.95, 2.17], "for_holes": [2.6, 2.38]}, "TASK": {"for_electrons": [2.59, 2.86], "for_holes": [3.23, 2.96]}, "PBEsol_on_a_finer_k-mesh": {"for_electrons": [1.82, 2.04], "for_holes": [2.55, 2.33]}}, "upward_field_in_the_film_MV_per_cm": {"r²SCAN+rVV10": 1.2, "PBEsol": 1.1, "LDA": 1.0, "RPBE": 1.1, "TASK": 1.3}, "r²SCAN+rVV10_in_the_middle": {"upward_polarisation_of_its_structure_at_no_field_uC_per_cm2": 33.9, "upward_displacement_field_uC_per_cm2": 34.4, "strain_across_the_film_percent": 0.0}, "r²SCAN+rVV10_cation_planes_from_the_bottom": {"height_A": [0.0, 2.95, 5.89, 8.82, 11.76, 14.7, 17.63, 20.55], "cations'_offset_above_their_layer's_anions_A": [0.15, 0.18, 0.18, 0.17, 0.18, 0.18, 0.17, 0.22], "that_offset_in_the_bulk_A": [0.17, 0.17, 0.17, 0.17, 0.17, 0.17, 0.17, 0.17], "states_at_the_Fermi_level_per_eV_and_cation": [0.11, 0.0054, 0.00026, 1.9e-05, 1.5e-05, 0.0003, 0.0062, 0.13], "nearest_phase_of_each_layer": ["polar upwards", "polar upwards", "polar upwards", "polar upwards", "polar upwards", "polar upwards", "polar upwards", "polar upwards, but distorted"], "cations'_mean_Bader_charge_e": [2.57, 2.66, 2.66, 2.66, 2.66, 2.66, 2.66, 2.51]}, "r²SCAN+rVV10_interfaces": {"bottom": {"outermost_cations_to_the_electrode's_first_plane_A": 2.9, "that_plane's_buckling_A": 0.14, "outermost_non-metals'_heights_beyond_those_cations_A": {"O": [0.72, 0.78, 0.84, 0.98]}, "contacts_from_the_film_to_the_electrode": [{"pair": "O–Ru", "per_nm2": 11.1, "shortest_and_mean_A": [1.98, 2.21]}, {"pair": "Hf–Ru", "per_nm2": 33.4, "shortest_and_mean_A": [2.97, 3.44]}], "Bader_charge_of_the_electrode's_nearer_half_e_per_nm2": 1.29, "outermost_non-metals'_mean_Bader_charges_e": {"O": -1.24}, "search": "Of 192 structures relaxed on PET-MAD, no other was distinct and low enough to try in DFT."}, "top": {"outermost_cations_to_the_electrode's_first_plane_A": 2.8, "that_plane's_buckling_A": 0.16, "outermost_non-metals'_heights_beyond_those_cations_A": {"O": [-0.26, 0.63, 0.74, 0.79]}, "contacts_from_the_film_to_the_electrode": [{"pair": "O–Ru", "per_nm2": 6.7, "shortest_and_mean_A": [2.05, 2.1]}, {"pair": "Hf–Ru", "per_nm2": 31.2, "shortest_and_mean_A": [2.96, 3.35]}], "Bader_charge_of_the_electrode's_nearer_half_e_per_nm2": -0.78, "outermost_non-metals'_mean_Bader_charges_e": {"O": -1.27}, "search": "PET-MAD relaxed 192 structures, and DFT tried 4. In J/m² over the chosen one they had 0.00, 0.03, 0.13, 0.07 in r²SCAN+rVV10, roughly, and 0.00, 0.01, 0.10, 0.20 on PET-MAD."}}, "r²SCAN+rVV10_structure": {"formula": "O64Hf32Ru42", "cell_A": [[-3.471, 6.199, 0.0], [-7.237, 0.0, 0.0], [1.398, 2.897, 36.702]], "only_these_atoms_are_printed": "those from 0.7 Å inside the outermost cations' planes to 3.7 Å outside", "atoms_x_y_z_A": "Ru -5.77 2.92 -2.95; Ru -7.80 4.66 -2.95; Ru -3.76 1.12 -2.93; Ru -6.28 0.35 -2.92; Ru -1.16 1.98 -2.89; Ru -3.24 3.80 -2.84; Ru -5.29 5.55 -2.82; O -7.78 4.44 -0.98; O -1.05 1.60 -0.84; O -5.57 1.07 -0.78; O -3.26 4.15 -0.72; O -5.43 5.29 -0.38; Hf -3.49 6.15 -0.11; Hf -5.13 3.16 -0.06; Hf -7.29 6.17 -0.02; Hf -8.87 3.20 0.19; O -3.47 1.97 0.52; O -8.44 3.50 20.00; O -4.81 1.51 20.29; Hf -2.91 2.26 20.44; Hf -6.67 2.29 20.53; Hf -7.97 5.52 20.61; Hf -4.54 5.58 20.64; O -6.18 4.33 21.18; O -9.85 5.82 21.29; O -1.19 1.40 21.34; Ru -5.56 4.58 23.26; Ru -10.02 5.54 23.32; Ru -3.46 2.87 23.34; Ru -4.02 0.27 23.36; Ru -1.42 1.17 23.37; Ru -8.07 3.77 23.39; Ru -5.99 2.01 23.41"}}, "run_times": ["r²SCAN+rVV10 relaxation of the film's bulk crystal in VASP (12 atoms): 676 s on 32 vCPUs (AMD EPYC).", "r²SCAN+rVV10, PBEsol, LDA, RPBE, TASK band edges of the film's bulk crystal in VASP (12 atoms): 71 s on 32 vCPUs (AMD EPYC).", "HSE06 band edges of the film's bulk crystal in VASP (12 atoms): 1,942 s on 32 vCPUs (AMD EPYC).", "r²SCAN+rVV10 Berry phases and PBEsol optical permittivity of the film's bulk crystal in VASP (12 atoms): 841 s on 32 vCPUs (AMD EPYC).", "r²SCAN+rVV10 relaxation of an electrode's bulk crystal in VASP (2 atoms): 217 s on 16 vCPUs (AMD EPYC).", "search for an interface's structure with the learned potential PET-MAD, 2 runs (78 atoms): 423 to 440 s each on 32 vCPUs (AMD EPYC).", "first relaxation of a capacitor with the learned potential PET-MAD, 5 runs (90 to 138 atoms): 12 to 22 s each on 8 vCPUs (AMD EPYC, Intel Xeon).", "r²SCAN+rVV10 relaxation of a capacitor in VASP, with steps from PET-MAD, 5 runs (90 to 138 atoms): 1,089 to 5,986 s each on 32 vCPUs (AMD EPYC).", "r²SCAN+rVV10 single point of a capacitor in VASP, with Bader charges by critic2 (138 atoms): 1,250 s on 32 vCPUs (Intel Xeon).", "PBEsol, LDA, RPBE single points of a capacitor in VASP (138 atoms): 1,285 s on 32 vCPUs (Intel Xeon).", "PBEsol single point of a capacitor in VASP (138 atoms): 2,747 s on 32 vCPUs (Intel Xeon).", "r²SCAN+rVV10 single point of a capacitor with spin in VASP (138 atoms): 4,258 s on 32 vCPUs (Intel Xeon).", "tighter r²SCAN+rVV10 single point of a capacitor with spin in VASP (138 atoms): 4,527 s on 32 vCPUs (AMD EPYC).", "TASK single point of a capacitor in VASP (138 atoms): 1,268 s on 32 vCPUs (AMD EPYC).", "r²SCAN+rVV10 band edges and Berry phase of a crystal that repeats the film's middle in VASP (12 atoms): 97 s on 32 vCPUs (AMD EPYC)."]}